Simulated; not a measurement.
{"material": "amorphous SiO₂/largely crystalline HfO₂ with an oxide layer of 75% P and 25% Ta", "family": "dipole layers between amorphous silica and largely crystalline hafnia", "design": {"dopant": "Ta", "codopant": "P", "share": 75}, "added_cations_1e14_per_cm2": {"P": 5.44, "Ta": 1.81}, "method": "Learned potentials made this structure. NEP89 quenched the two films, and PET-MAD relaxed them, and then, with every mass set to 25 u, melted the middle of the stack at 5000 K, held it at 3200 K for 4.5 ps, cooled it to 1400 K in 9 ps and then to 100 K, and relaxed it. r²SCAN at 500 eV (PAW, Γ point, dipole correction) then relaxed it for up to 12 steps, towards 0.12 eV/Å. Atoms tagged 0 stayed where the potentials put them, and those tagged 2 moved as one body. The undoped stacks' and crystalline oxides' values were calculated beforehand in the DFT code, with the same PAW files. A threshold shift is the vacuum step of a blank, which is the same stack with a layer of HfO₂, less this stack's. In trials with P alone, no chain of bonds joined the silica to the hafnia in 3 of 16 cells. The shift of such a cell is that of two separate faces with the oxide between them, and not of a bonded gate stack.", "check_against_measurements": "This method missed its check: for six elements, differences between mean shifts were 0.32 V off, where 0.25 was allowed and predicting no change gives 0.44. That supports a large change's direction, and not its size. The other quantities are unchecked.", "limits": "There is no silicon channel, gate metal or fixed charge, and the layer was put at the interface by hand. The potentials have no explicit long-range electrostatics. PET-MAD's energies favour large dipoles more than r²SCAN's do, so it probably exaggerates differences between layers. The slab's free faces can set its gap. The melt's height is fixed by an assumed volume for each oxide, which the added thickness mostly repeats.", "note": "This is one small glass. Its step scatters from glass to glass by 0.6 to 1.2 V, depending on the layer, so only the mean of many is a prediction. A state's shares are as the DFT code divides it among the atoms, and another division would give other shares.", "zero_of_the_shifts": "The blank only adds HfO₂ to HfO₂, which should shift nothing, yet its vacuum step lies 0.26 ± 0.05 V from that of the stack with no layer, for an unknown cause. So the zero of these shifts is unsure by about that much, and those from the blank were mostly more negative than the measured ones.", "r2SCAN": {"vacuum_step_hafnia_less_silica_eV": 0.294, "slab_gap_eV": 4.34, "highest_filled_state_shares": {"O": 0.95, "Si": 0.0, "Hf": 0.05, "P": 0.0, "Ta": 0.0}, "lowest_empty_state_shares": {"O": 0.39, "Si": 0.0, "Hf": 0.57, "P": 0.01, "Ta": 0.03}, "threshold_shift_V": -0.748, "largest_force_left_eV_per_angstrom": 0.099, "dopants": {"P": {"effective_coordination_number": 3.92, "oxygen_bond_angstrom": 1.538, "share_of_its_oxygens_on_Si": 0.26, "share_of_its_oxygens_on_Hf": 0.61}, "Ta": {"effective_coordination_number": 4.65, "oxygen_bond_angstrom": 1.911, "share_of_its_oxygens_on_Si": 0.4, "share_of_its_oxygens_on_Hf": 0.5}}, "Si_O_Si_bridges": 42, "oxygens_on_one_Si": 12, "O_O_bonds": 0}, "structure_from_the_learned_potentials": {"cell_angstrom": [10.5, 10.5, 31.0], "elements": "O O Si Si Si O O O Si O O Si O O Si O Si O Si Si O O O O O Si O Si O O O O Si O Si Si O O Si O O O O Si O O O O O O Si O O Si O O O O O O Si O Si O Si Si O O O Si Si O O O O O O O Hf O O Hf O Hf O Hf Hf O Hf O Hf Hf O O Hf O O O Hf O O O O O O Hf O O Hf O O Hf O O Hf O Hf O Hf O Hf Hf Hf O Hf O Hf O O O Hf O O O O O O O O O Hf O O Hf O O O P O O P O O O O O Ta O O Ta O P O O P O O O P O O P", "tags": "1110001110011001101110100001111000000010001001111010111100111110101110002211112111212211122112112221222112211121111121111221221112121211221111121111111111111111111111111111", "positions_angstrom": [[5.526, 9.157, 11.228], [9.83, 0.84, 10.606], [0.671, 6.229, 11.397], [5.177, 0.056, 7.163], [10.236, 8.836, 7.549], [8.065, 0.122, 8.862], [2.04, 3.626, 13.766], [1.739, 1.946, 10.703], [8.155, 10.085, 14.389], [1.141, 4.42, 7.943], [4.697, 5.555, 5.983], [0.498, 3.675, 13.229], [8.177, 1.182, 14.271], [2.021, 5.082, 5.578], [1.091, 3.98, 6.376], [1.703, 7.073, 12.341], [6.2, 8.384, 12.497], [6.965, 6.523, 7.126], [9.126, 10.091, 9.924], [4.617, 4.03, 9.489], [1.123, 6.234, 9.837], [5.476, 10.496, 8.726], [8.058, 6.855, 9.504], [4.266, 1.364, 6.764], [8.49, 2.088, 7.134], [3.159, 6.142, 6.108], [2.283, 10.496, 5.793], [5.205, 10.485, 10.337], [0.522, 4.763, 12.028], [4.009, 2.535, 9.281], [5.647, 3.922, 10.722], [9.384, 10.019, 6.753], [2.674, 8.983, 6.306], [4.204, 9.258, 6.884], [2.622, 1.268, 6.776], [8.585, 3.684, 6.79], [8.774, 4.814, 7.97], [2.877, 6.382, 7.696], [2.89, 1.444, 9.705], [6.706, 0.15, 6.557], [2.934, 7.616, 5.425], [1.292, 8.655, 7.138], [1.024, 10.445, 12.429], [8.154, 0.487, 7.284], [1.854, 2.555, 6.198], [8.402, 9.106, 10.958], [3.259, 4.88, 9.709], [9.631, 7.612, 17.164], [4.225, 2.68, 12.443], [9.471, 7.399, 7.356], [5.715, 2.672, 11.751], [7.084, 4.106, 6.199], [7.128, 7.175, 11.954], [0.561, 1.242, 11.54], [5.971, 1.243, 11.033], [5.054, 7.551, 13.371], [10.009, 3.853, 5.944], [5.543, 4.683, 8.346], [5.22, 6.101, 15.496], [9.737, 6.93, 11.523], [8.355, 7.475, 10.953], [6.923, 2.844, 15.98], [1.634, 7.355, 13.928], [2.164, 1.002, 8.336], [3.648, 3.6, 13.647], [2.068, 5.464, 8.759], [10.498, 2.32, 12.537], [3.602, 0.207, 10.456], [6.929, 2.967, 12.756], [8.352, 6.4, 7.989], [6.032, 5.204, 6.873], [10.206, 9.215, 9.13], [9.342, 3.392, 23.931], [1.836, 10.253, 23.312], [0.201, 8.497, 21.655], [7.019, 6.617, 17.541], [7.935, 9.036, 19.321], [7.518, 4.218, 19.146], [3.279, 8.653, 23.76], [8.48, 1.461, 18.781], [6.034, 2.202, 19.613], [7.446, 0.32, 20.228], [9.921, 8.736, 25.575], [5.902, 3.667, 22.772], [1.867, 1.658, 25.237], [3.048, 1.616, 23.574], [7.786, 8.37, 17.439], [4.921, 5.642, 22.747], [4.888, 2.08, 16.539], [4.096, 3.435, 23.727], [8.653, 1.474, 23.726], [1.106, 10.205, 21.384], [1.738, 1.682, 21.931], [6.777, 4.809, 24.471], [5.895, 10.498, 22.817], [8.965, 5.057, 16.637], [9.733, 7.086, 23.69], [7.179, 7.799, 25.502], [5.904, 6.673, 24.55], [1.76, 7.125, 17.116], [9.847, 10.228, 23.436], [1.472, 3.608, 23.437], [1.948, 8.704, 25.391], [6.687, 2.184, 23.742], [7.939, 9.592, 15.886], [0.593, 6.979, 25.15], [1.69, 6.868, 23.452], [5.981, 7.177, 20.351], [1.373, 3.589, 21.34], [10.345, 5.042, 22.026], [1.859, 5.084, 25.46], [4.299, 6.446, 20.914], [8.018, 1.36, 21.738], [4.651, 1.774, 22.034], [4.03, 1.236, 20.178], [5.583, 10.367, 20.745], [8.686, 5.296, 23.692], [5.487, 3.898, 17.849], [9.099, 4.636, 20.395], [3.052, 6.924, 14.619], [0.933, 6.791, 21.282], [2.99, 5.229, 23.751], [0.479, 3.441, 25.131], [0.717, 4.709, 19.632], [8.349, 8.596, 24.097], [9.863, 1.476, 25.419], [6.894, 5.025, 16.463], [7.753, 4.446, 21.905], [7.664, 9.359, 21.887], [7.346, 10.389, 24.095], [1.729, 3.435, 18.164], [9.883, 5.267, 25.472], [2.726, 10.317, 20.313], [5.363, 8.444, 23.313], [7.465, 6.948, 22.975], [3.194, 9.001, 17.814], [3.909, 6.82, 24.812], [4.274, 0.077, 23.998], [4.398, 0.064, 16.031], [1.176, 4.676, 16.796], [7.71, 7.659, 20.953], [3.155, 7.872, 21.777], [3.198, 2.512, 17.309], [0.655, 10.326, 25.025], [5.674, 8.852, 17.408], [10.224, 0.276, 20.002], [4.366, 3.056, 14.958], [4.511, 9.775, 17.359], [7.368, 4.908, 14.54], [6.988, 9.405, 13.455], [0.594, 10.16, 13.938], [3.583, 6.669, 18.9], [2.563, 5.243, 21.598], [5.288, 4.403, 20.408], [9.639, 9.562, 13.815], [0.372, 1.958, 18.188], [7.956, 3.127, 14.336], [0.773, 0.768, 14.866], [10.004, 2.682, 20.426], [10.484, 6.107, 16.433], [4.218, 5.153, 13.354], [2.494, 7.595, 18.339], [2.762, 2.926, 19.917], [1.518, 7.844, 19.489], [4.467, 6.411, 14.248], [0.424, 6.538, 14.62], [9.794, 3.794, 14.306], [1.504, 8.929, 14.268], [6.073, 3.705, 19.285], [9.304, 6.6, 20.285], [4.713, 0.507, 18.302], [9.896, 1.591, 19.296]]}, "structure_after_r2SCAN": {"cell_angstrom": [10.5, 10.5, 31.0], "elements": "O O Si Si Si O O O Si O O Si O O Si O Si O Si Si O O O O O Si O Si O O O O Si O Si Si O O Si O O O O Si O O O O O O Si O O Si O O O O O O Si O Si O Si Si O O O Si Si O O O O O O O Hf O O Hf O Hf O Hf Hf O Hf O Hf Hf O O Hf O O O Hf O O O O O O Hf O O Hf O O Hf O O Hf O Hf O Hf O Hf Hf Hf O Hf O Hf O O O Hf O O O O O O O O O Hf O O Hf O O O P O O P O O O O O Ta O O Ta O P O O P O O O P O O P", "tags": "1110001110011001101110100001111000000010001001111010111100111110101110002211112111212211122112112221222112211121111121111221221112121211221111121111111111111111111111111111", "positions_angstrom": [[5.564, 9.242, 11.244], [9.836, 0.926, 10.52], [0.704, 6.34, 11.432], [5.177, 0.056, 7.163], [10.236, 8.836, 7.549], [8.065, 0.122, 8.862], [2.025, 3.601, 13.84], [1.742, 2.048, 10.659], [8.133, 10.239, 14.43], [1.141, 4.42, 7.943], [4.697, 5.555, 5.983], [0.5, 3.755, 13.286], [8.088, 1.335, 14.316], [2.021, 5.082, 5.578], [1.091, 3.98, 6.376], [1.652, 7.306, 12.355], [6.224, 8.467, 12.518], [6.965, 6.523, 7.126], [9.149, 10.127, 9.918], [4.616, 4.041, 9.491], [1.159, 6.252, 9.866], [5.476, 10.496, 8.726], [8.05, 6.894, 9.494], [4.266, 1.364, 6.764], [8.49, 2.088, 7.134], [3.159, 6.142, 6.108], [2.283, 10.496, 5.793], [5.21, 10.552, 10.348], [0.638, 4.928, 12.176], [4.024, 2.547, 9.244], [5.618, 3.972, 10.739], [9.384, 10.019, 6.753], [2.674, 8.983, 6.306], [4.204, 9.258, 6.884], [2.622, 1.268, 6.776], [8.585, 3.684, 6.79], [8.774, 4.814, 7.97], [2.877, 6.382, 7.696], [2.891, 1.483, 9.696], [6.706, 0.15, 6.557], [2.934, 7.616, 5.425], [1.292, 8.655, 7.138], [0.96, 10.639, 12.405], [8.154, 0.487, 7.284], [1.854, 2.555, 6.198], [8.443, 9.154, 10.971], [3.25, 4.871, 9.7], [9.698, 8.039, 17.488], [4.214, 2.763, 12.504], [9.471, 7.399, 7.356], [5.695, 2.75, 11.802], [7.084, 4.106, 6.199], [7.138, 7.254, 11.96], [0.517, 1.408, 11.48], [5.946, 1.328, 11.049], [5.038, 7.627, 13.325], [10.009, 3.853, 5.944], [5.543, 4.683, 8.346], [5.198, 6.252, 15.478], [9.729, 6.949, 11.498], [8.358, 7.523, 10.945], [6.987, 3.181, 16.084], [1.629, 7.628, 13.94], [2.164, 1.002, 8.336], [3.632, 3.672, 13.717], [2.068, 5.464, 8.759], [10.424, 2.531, 12.409], [3.601, 0.256, 10.461], [6.892, 3.099, 12.802], [8.352, 6.4, 7.989], [6.032, 5.204, 6.873], [10.206, 9.215, 9.13], [9.582, 4.1, 24.206], [2.076, 10.96, 23.587], [0.439, 9.205, 21.93], [7.04, 7.119, 17.425], [8.093, 9.652, 19.536], [7.762, 4.872, 19.412], [3.519, 9.361, 24.036], [8.728, 2.153, 19.022], [6.267, 2.834, 19.811], [7.713, 0.977, 20.482], [10.161, 9.444, 25.851], [6.152, 4.364, 23.08], [2.107, 2.366, 25.512], [3.288, 2.324, 23.849], [7.851, 8.836, 17.665], [5.154, 6.338, 22.99], [4.999, 2.567, 16.751], [4.336, 4.142, 24.002], [8.894, 2.181, 24.002], [1.31, 10.931, 21.693], [1.888, 2.393, 22.254], [7.018, 5.516, 24.747], [6.137, 11.187, 23.087], [9.045, 5.569, 16.613], [9.973, 7.794, 23.965], [7.42, 8.507, 25.777], [6.144, 7.38, 24.826], [1.889, 7.669, 17.348], [10.087, 10.935, 23.711], [1.712, 4.316, 23.713], [2.188, 9.412, 25.666], [6.938, 2.893, 24.036], [7.971, 9.771, 15.943], [0.833, 7.687, 25.426], [1.93, 7.576, 23.727], [6.215, 7.793, 20.59], [1.587, 4.284, 21.631], [10.554, 5.717, 22.314], [2.1, 5.791, 25.735], [4.505, 7.109, 21.156], [8.25, 2.049, 22.002], [4.877, 2.469, 22.312], [4.276, 1.922, 20.464], [5.836, 11.065, 21.003], [8.927, 6.004, 23.967], [5.815, 4.455, 17.991], [9.291, 5.312, 20.691], [3.036, 7.132, 14.618], [1.119, 7.479, 21.582], [3.23, 5.937, 24.027], [0.719, 4.149, 25.407], [0.934, 5.397, 19.902], [8.59, 9.304, 24.372], [10.103, 2.184, 25.694], [7.009, 5.46, 16.446], [7.956, 5.144, 22.189], [7.903, 10.059, 22.144], [7.586, 11.097, 24.37], [1.959, 4.155, 18.476], [10.123, 5.974, 25.747], [2.954, 11.026, 20.661], [5.604, 9.152, 23.589], [7.695, 7.66, 23.254], [3.301, 9.562, 18.098], [4.149, 7.527, 25.087], [4.515, 0.785, 24.274], [4.503, 0.542, 16.302], [1.208, 5.214, 17.027], [7.914, 8.354, 21.215], [3.422, 8.552, 22.046], [3.444, 3.328, 17.54], [0.895, 11.034, 25.3], [5.801, 9.468, 17.827], [10.427, 0.963, 20.279], [4.401, 3.216, 15.028], [4.605, 10.34, 17.672], [7.425, 5.123, 14.508], [7.001, 9.47, 13.509], [0.566, 10.388, 13.923], [3.723, 7.228, 19.132], [2.778, 5.943, 21.869], [5.481, 5.054, 20.534], [9.629, 9.739, 13.846], [0.649, 2.634, 18.489], [7.927, 3.314, 14.384], [0.706, 1.033, 14.81], [10.223, 3.378, 20.69], [10.564, 6.633, 16.61], [4.109, 5.264, 13.399], [2.613, 8.136, 18.582], [2.963, 3.576, 20.217], [1.673, 8.416, 19.747], [4.418, 6.54, 14.241], [0.423, 6.939, 14.748], [9.797, 3.86, 14.36], [1.556, 9.216, 14.243], [6.319, 4.34, 19.468], [9.502, 7.274, 20.604], [4.747, 1.137, 18.542], [10.133, 2.283, 19.566]]}, "run_times": ["melt and quench of 2 cells with the learned potential PET-MAD, 64 runs (172 atoms): 2,113 to 5,304 s each on 4 vCPUs (AMD EPYC, Intel Xeon).", "r²SCAN relaxation, 128 runs (172 atoms): 117 to 1,075 s each on 16 vCPUs (AMD EPYC, Intel Xeon).", "HSE06 single point, 4 runs (172 atoms): 440 to 732 s each on 16 vCPUs (AMD EPYC, Intel Xeon)."]}